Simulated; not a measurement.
{"formula": "Y6RhSe3S2", "space_group": "C2/m", "property": "optical response and colour of a metal", "method": {"name": "r²SCAN", "program": "dft", "known_error": "In our tests on 21 metals, its reflectance near 633 nm missed the measured one by 4 percentage points in the median, but by 19 to 28 in copper, TiN and AuAl₂, and in an earlier test by 38 in VN."}, "notes": ["The spectrum is that of independent particles, without local fields or spin–orbit coupling. The free electrons' damping isn't calculated, but taken as 0.1 eV. The transitions between bands are smeared by 0.1 eV, and their lifetimes, which would smooth peaks and dips, are left out.", "A reflectance is a flat surface's at normal incidence, and the colour is that of its mirror reflection in daylight. They and ε are means over polarisations. The film is free-standing and has that mean ε, and the sunlight is AM1.5G. The sphere is far smaller than the wavelength, and a value for a range is a mean over photon energy.", "The lowest plasmon is taken as the first energy at which ε₁ rises through zero with an ε₂ under 2, or under 5 if that zero is sharp. The strongest peak of energy loss can lie far higher. Over 8 eV ε₁ often grazes zero, so the plasmon can be many eV wide, and another zero could have counted. Its energy hasn't been tested against measurement."], "values": {"unscreened_plasma_energy_of_free_electrons_eV": 2.84, "least_unscreened_plasma_energy_over_polarisations_eV": 2.26, "polarisation_of_plasmon_and_onset": "in the direction in which the crystal conducts best", "lowest_plasmon_eV": 16.61, "interband_onset_eV": null, "reflectance_percent": {"450 nm": 26, "550 nm": 28, "633 nm": 38, "650 nm": 39}, "permittivity_at_633_nm": {"ε1": -0.87, "ε2": 6.5}, "interband_ε2": {"0.5 eV": 58, "0.75 eV": 32, "1 eV": 27, "1.25 eV": 14, "1.5 eV": 7.5, "2 eV": 6.3, "3 eV": 5.6, "5 eV": 6.1}, "plasmonic_quality_−ε1/ε2_at_633_nm": 0.13, "colour_CIELAB": {"L*": 62, "a*": 9, "b*": 7, "C*": 11}, "sunlight_absorbed_by_an_opaque_piece_percent": 51, "daylight_through_a_10_nm_film_percent": 59, "width_of_hyperbolic_range_eV": 0.0, "absorption_of_a_small_sphere_in_water_um2_per_um3": {"400 to 700 nm": 25, "700 to 1350 nm": 12}, "mean_interband_ε2_from_800_to_2500_nm": 25}, "structure": {"cell": {"a": 17.734, "b": 3.965, "c": 8.14, "beta": 103.81}, "sites": [["Y", "4i", 0.162, 0, 0.092], ["Y", "4i", 0.1698, 0, 0.5712], ["Y", "4i", 0.4974, 0, 0.7696], ["Rh", "2a", 0, 0, 0], ["Se", "2c", 0, 0, 0.5], ["Se", "4i", 0.3299, 0, 0.1701], ["S", "4i", 0.3308, 0, 0.6631]], "relaxed_in": "r²SCAN", "starting_structure": "a calculated one from the Alexandria database"}, "ground_state": {"method": "r²SCAN", "program": "dft", "energy_above_hull_meV_per_atom": 9, "magnetic_order": "none"}, "notes_on_the_results": {"notes": ["The free electrons' plasma energy is 2.84 eV (3.5 along b, 2.6 along c and 2.3 perpendicular to the bc plane). The plasmon is given for light polarised in the direction in which the crystal conducts best. That polarisation's ε₁ first rises through zero at 2.23 eV, but with an ε₂ of 5.0 that is too damped to count as a plasmon. With such a loss a zero counts only if its width is under a fifth of its energy, and this one's width is 2.02 eV. The lowest zero that is sharp, or has little loss, is the plasmon at 16.61 eV.", "Up to 8 eV, the mean ε₂ of the transitions between bands has a local peak of 9.3 at 5.6 eV. For light polarised in the direction in which the crystal conducts best, the ε₂ of the transitions between bands is already over 1 at 0.3 eV, the lowest energy that is looked at, so no onset is given. A clear window, in which it stays under 1 just above the plasmon, is looked for only where the plasmon lies under 5 eV.", "At 633 nm, depending on the polarisation, the reflectance runs from 36 to 42%, a contrast of 6 points.", "Between 0.5 and 5 eV, a small sphere of it in water absorbs with its most prominent peak at 2.12 eV, where its cross-section for each volume is 30 μm² per μm³ and ε is −1.3 + 5.9i for the polarisation that absorbs most. The sphere's plasmon needs ε₁ near −3.5 and a small ε₂.", "From 6.80 eV to 7.76 eV, ε₁ is negative for one polarisation and positive for another, and that is the widest of several such stretches. But to count as hyperbolic it has to be larger in size than ε₂ in both, and no such range is 0.05 eV wide. Within that stretch it comes nearest at 7.28 eV, where ε is −0.82 + 5.7i along b and 0.65 + 5.6i nearly perpendicular to the bc plane."]}, "run_times": {"this_property": ["r²SCAN single point with independent-particle optics (12 atoms, 240 k-points, 120-point k-mesh for the optics, 186 bands, k·p interpolation between the k-points): 75 s on 16 vCPUs (AMD EPYC)."]}}